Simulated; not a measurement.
{"reaction": "VCl3(SMe) → VCl3 + SMe", "what": "Loss of SMe from trichloro(methanethiolato)vanadium as a radical, in the gas", "ligands": {"SMe": "methanethiolato"}, "about": "Each species is calculated as one uncharged molecule in vacuum, in its lowest form found, whatever its form in a real solid, liquid or vapour. Molecules are chosen to fill series, and some have never been made.", "series": ["Loss of SMe from MCl3(SMe) as a radical, in the gas", "Loss of X from VCl3X as a radical, in the gas"], "method": {"program": "The DFT code, in Gaussian basis sets, with all electrons and scalar relativity (X2C).", "structures": "Shapes, conformers and spins were searched with the learned potential OrbMol-v2. The lowest few of each spin were then relaxed in PBE0-D3(BJ), which also gave the harmonic vibrations. That used x2c-TZVPPall on C and H, and the energies' basis on other atoms.", "energies": "Single points on those structures, each with a search for lower electronic states, in x2c-TZVPPall (quadruple zeta from K on) with added diffuse functions, and with no counterpoise correction. Open shells are unrestricted, and so is a singlet where that lowers it. Each species has the spin that is lowest in ωB97M-V, which is the main method. ωB97M(2) is a double hybrid. Its second-order term can fail badly for a partly filled d shell, above all in the first row.", "CCSD(T)": "On restricted Hartree–Fock orbitals, in x2c-TZVPPall, plus MP2's change on going to x2c-QZVPPall with added diffuse functions. Hf to Hg instead have cc-pwCVTZ-PP and cc-pwCVQZ-PP, with core potentials. The valence is correlated, with any shells just under it, and the rest is frozen. It isn't extrapolated to a complete basis. Where CCSD(T)'s reference wasn't Hartree–Fock's lowest determinant, both runs of MP2 kept that reference, by maximum overlap. ", "thermal_terms": "An ideal gas at 1 bar, of rigid rotors with PBE0-D3(BJ)'s unscaled harmonic vibrations. The entropy of modes under about 100 cm⁻¹ is damped by Grimme's formula. Only one conformer counts, so entropies and free energies of floppy molecules are rough. All the methods share these terms, and the spin–orbit shift.", "charges_and_bond_orders": "Intrinsic charges and spin populations come from the DFT code's own form of intrinsic atomic orbitals, and bond orders are Wiberg–Mayer indices in similar orbitals.", "spin_orbit_coupling": "Only degenerate radicals' first-order lowering is counted, from their PBE0 orbitals, or for a free atom from the DFT code's built-in PBE atom."}, "check_against_measurements": "This reaction counts as unchecked, as the check had too few cases like it. On 30 measured transition metals' bond enthalpies (nearly all to F, Cl or methyl, and none of them to Zr or Hf), ωB97M-V is off by a mean of 18 kJ/mol (4.8%), and passes the marks that were set beforehand.", "check_of_the_search": "Of 139 random reactions that were searched again, with 2.5 times the effort and other random starts, 0 of 263 species and 2 of 32 saddles came out over 4 kJ/mol lower. The largest fall in a barrier was 41 kJ/mol (13%). The reaction enthalpies moved by a mean of 0.1 kJ/mol (0.04%). That leaves out 1 whose repeat hadn't ended.", "doubts": ["Some of these results are doubtful; see the notes after them."], "products_less_reactants": {"enthalpy_at_298_K_kJ_per_mol": {"ωB97M-V": 192.9, "PBE0-D3(BJ)": 214.4, "r²SCAN-D4": 252.6, "ωB97M(2)": 250.5, "CCSD(T)": 232.8}, "agreement": "The 5 values agree on its sign. They span 60 kJ/mol, or 31% of ωB97M-V's.", "its_parts_kJ_per_mol": {"ωB97M-V electronic energy": 204.8, "spin–orbit shift": -3.2, "PBE0-D3(BJ) zero-point energy": -10.6, "heating to 298 K": 2.0}, "PBE0-D3(BJ)_entropy_at_298_K_J_per_mol_K": 163, "ωB97M-V_Gibbs_energy_at_1_bar_kJ_per_mol": {"298 K": 144, "500 K": 110, "700 K": 76}, "D3(BJ)_dispersion's_part_of_PBE0's_value_kJ_per_mol": 15.8}, "the_broken_bond_in_PBE0-D3(BJ)": {"ligand": "SMe", "distances_Å": {"V–S": 2.16}, "bond_order": 1.29, "relaxed_force_constant_N_per_m": 245, "ligand's_intrinsic_charge_e": -0.05, "ligand's_Bader_charge_e": -0.22, "electronic_energy_to_part_the_unrelaxed_fragments_kJ_per_mol": 247, "their_relaxation_afterwards_kJ_per_mol": {"the rest": -19, "the ligand": -1}}, "ceilings_on_the_rate": {"method": "A rough ceiling, as no path was searched: the equilibrium constant, times the rate at which the two products would rejoin if every collision of hard spheres 5 Å across did so, and at most kT/h. A barrier to rejoining, a change of spin or the need to line up makes the real rate lower, perhaps by powers of ten. It's the forward rate alone, in the high-pressure limit, so a small molecule at a reactor's pressure can be far slower, and a surface far faster. The rates aren't checked against measurements, and an error of 10 kJ/mol changes one 8-fold at 300 °C. The methods share their entropies, whose error can be tenfold too, and isn't in the spread.", "200 °C": {"log10_of_the_rate_per_s": {"ωB97M-V": -2.8, "PBE0-D3(BJ)": -5.2, "r²SCAN-D4": -9.4, "ωB97M(2)": -9.2, "CCSD(T)": -7.2}, "spread_across_methods_in_powers_of_ten": 6.6, "in_ωB97M-V": {"set_by": "the products' parting", "ΔH_kJ_per_mol": 192, "log10_of_the_prefactor_of_exp(−ΔH/RT)_per_s": 18.3}}, "300 °C": {"log10_of_the_rate_per_s": {"ωB97M-V": 0.9, "PBE0-D3(BJ)": -1.1, "r²SCAN-D4": -4.6, "ωB97M(2)": -4.4, "CCSD(T)": -2.7}, "spread_across_methods_in_powers_of_ten": 5.4, "in_ωB97M-V": {"set_by": "the products' parting", "ΔH_kJ_per_mol": 191, "log10_of_the_prefactor_of_exp(−ΔH/RT)_per_s": 18.3}}, "400 °C": {"log10_of_the_rate_per_s": {"ωB97M-V": 3.5, "PBE0-D3(BJ)": 1.8, "r²SCAN-D4": -1.1, "ωB97M(2)": -1.0, "CCSD(T)": 0.4}, "spread_across_methods_in_powers_of_ten": 4.6, "in_ωB97M-V": {"set_by": "the products' parting", "ΔH_kJ_per_mol": 189, "log10_of_the_prefactor_of_exp(−ΔH/RT)_per_s": 18.2}}}, "species": [{"species": "VCl3(SMe)", "name": "trichloro(methanethiolato)vanadium", "formula": "CH3Cl3SV", "spin": "doublet", "⟨S²⟩_in_ωB97M-V": 0.78, "starts_relaxed": {"by the learned potential": 16, "by DFT, until clearly higher": 1}, "in_PBE0-D3(BJ)": {"bonds_to_the_centre": [{"ligand": "Cl", "count": 3, "distances_Å": {"V–Cl": 2.143}, "bond_order": 0.95, "relaxed_force_constant_N_per_m": 256, "ligand's_intrinsic_charge_e": -0.35}, {"ligand": "SMe", "count": 1, "distances_Å": {"V–S": 2.16}, "bond_order": 1.29, "relaxed_force_constant_N_per_m": 245, "ligand's_intrinsic_charge_e": -0.05}], "angles_degrees": {"Cl–V–Cl": [112, 115], "Cl–V–S": [104, 106]}, "centre's_charge_e": {"intrinsic": 1.08, "Bader": 1.78}, "centre's_intrinsic_spin_population": 1.14, "dipole_moment_D": 2.75, "highest_filled_level_eV": -7.72, "orbital_gap_eV": 3.55, "zero_point_energy_kJ_per_mol": 113.8, "entropy_at_298_K_J_per_mol_K": 423, "strongest_harmonic_infrared_bands_[cm⁻¹,km/mol]": [[379, 7], [475, 90], [496, 238], [1337, 8], [1459, 18]], "atoms_Å": "V 0.000 0.000 0.000; Cl -0.358 1.219 1.725; Cl -1.574 -1.409 -0.342; Cl 0.527 1.081 -1.774; C 3.026 -0.025 0.770; S 1.708 -1.232 0.481; H 2.761 0.627 1.601; H 3.195 0.567 -0.128; H 3.928 -0.584 1.015"}}, {"species": "VCl3", "name": "vanadium trichloride", "formula": "Cl3V", "spin": "triplet", "⟨S²⟩_in_ωB97M-V": 2.016, "spins_tried": ["singlet", "triplet"], "electronic_energies_of_other_low_spins_over_this_one_kJ_per_mol": {"broken-symmetry singlet (a mixture of spins, with ⟨S²⟩ = 0.93 in ωB97M-V)": {"ωB97M-V": 37.4, "PBE0-D3(BJ)": 37.2, "r²SCAN-D4": 33.5, "ωB97M(2)": 37.1}}, "starts_relaxed": {"by the learned potential": 22, "by DFT, until clearly higher": 10}, "in_PBE0-D3(BJ)": {"bonds_to_the_centre": [{"ligand": "Cl", "count": 1, "distances_Å": {"V–Cl": 2.143}, "bond_order": 0.99, "relaxed_force_constant_N_per_m": 260, "ligand's_intrinsic_charge_e": -0.38}, {"ligand": "Cl", "count": 2, "distances_Å": {"V–Cl": 2.154}, "bond_order": 0.94, "relaxed_force_constant_N_per_m": 244, "ligand's_intrinsic_charge_e": -0.4}], "angles_degrees": {"Cl–V–Cl": [114, 123]}, "centre's_charge_e": {"intrinsic": 1.19, "Bader": 1.69}, "centre's_intrinsic_spin_population": 2.1, "dipole_moment_D": 0.61, "highest_filled_level_eV": -7.94, "orbital_gap_eV": 3.92, "zero_point_energy_kJ_per_mol": 9.8, "entropy_at_298_K_J_per_mol_K": 342, "strongest_harmonic_infrared_bands_[cm⁻¹,km/mol]": [[457, 253], [515, 155]], "atoms_Å": "V 0.000 0.000 0.000; Cl -0.416 1.037 -1.829; Cl -1.446 -0.212 1.583; Cl 1.902 -0.922 0.418"}}, {"species": "SMe", "name": "methanethiyl radical", "formula": "CH3S", "smiles": "C[S]", "spin": "doublet", "⟨S²⟩_in_ωB97M-V": 0.753}], "notes_on_the_results": {"doubts": ["ωB97M-V's reaction energy is 40 kJ/mol below CCSD(T)'s 245 (both electronic), so the main value is unsure.", "The DFT code warned of VCl3 in CCSD(T) (reference not lowest), so that method's value is less sure."]}, "run_times": ["search over shapes, conformers and spins, with the learned potential OrbMol-v2, 3 runs (4 to 9 atoms): 11 to 35 s each on 4 vCPUs (AMD EPYC, Intel Xeon).", "PBE0-D3(BJ) relaxations and vibrations, in the DFT code, 3 runs (4 to 9 atoms): 32 to 1,504 s each on 4 vCPUs (AMD EPYC).", "single points in four functionals, with PBE0's charges and bond orders, in the DFT code, 4 runs (4 to 9 atoms): 24 to 361 s each on 4 vCPUs (AMD EPYC).", "CCSD(T) in a triple-zeta basis, and MP2 in a quadruple-zeta one, in the DFT code (9 atoms): 1,507 s on 16 vCPUs (AMD EPYC).", "CCSD(T) in a triple-zeta basis, and MP2 in a quadruple-zeta one, in the DFT code, 2 runs (4 atoms): 138 to 175 s each on 8 vCPUs (AMD EPYC).", "CCSD(T) in a triple-zeta basis, and MP2 in a quadruple-zeta one, in the DFT code (5 atoms): 15 s on 4 vCPUs (AMD EPYC).", "PBE0-D3(BJ) single points of the two unrelaxed fragments, in the DFT code (4 atoms): 28 s on 4 vCPUs (AMD EPYC)."]}